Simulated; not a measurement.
{"formula": "TiRh5In4", "space_group": "P4/mmm", "property": "optical response and colour of a metal", "method": {"name": "r²SCAN", "program": "dft", "known_error": "In our tests on 21 metals, its reflectance near 633 nm missed the measured one by 4 percentage points in the median, but by 19 to 28 in copper, TiN and AuAl₂, and in an earlier test by 38 in VN."}, "notes": ["The spectrum is that of independent particles, without local fields or spin–orbit coupling. The free electrons' damping isn't calculated, but taken as 0.1 eV. The transitions between bands are smeared by 0.1 eV, and their lifetimes, which would smooth peaks and dips, are left out.", "A reflectance is a flat surface's at normal incidence, and the colour is that of its mirror reflection in daylight. They and ε are means over polarisations. The film is free-standing and has that mean ε, and the sunlight is AM1.5G. The sphere is far smaller than the wavelength, and a value for a range is a mean over photon energy.", "The lowest plasmon is taken as the first energy at which ε₁ rises through zero with an ε₂ under 2, or under 5 if that zero is sharp. The strongest peak of energy loss can lie far higher. Over 8 eV ε₁ often grazes zero, so the plasmon can be many eV wide, and another zero could have counted. Its energy hasn't been tested against measurement."], "structure": {"cell": {"a": 3.12, "c": 16.578}, "sites": [["Ti", "1a", 0, 0, 0], ["Rh", "1d", 0.5, 0.5, 0.5], ["Rh", "2h", 0.5, 0.5, 0.0873], ["Rh", "2h", 0.5, 0.5, 0.2957], ["In", "2g", 0, 0, 0.195], ["In", "2g", 0, 0, 0.3983]], "relaxed_in": "r²SCAN", "starting_structure": "a calculated one from the Alexandria database"}, "values": {"unscreened_plasma_energy_of_free_electrons_eV": 3.61, "least_unscreened_plasma_energy_over_polarisations_eV": 3.28, "polarisation_of_plasmon_and_onset": "along c", "lowest_plasmon_eV": 13.81, "interband_onset_eV": null, "reflectance_percent": {"450 nm": 45, "550 nm": 46, "633 nm": 48, "650 nm": 48}, "permittivity_at_633_nm": {"ε1": 3.4, "ε2": 17}, "interband_ε2": {"0.5 eV": 50, "0.75 eV": 45, "1 eV": 30, "1.25 eV": 23, "1.5 eV": 19, "2 eV": 17, "3 eV": 14, "5 eV": 11}, "colour_CIELAB": {"L*": 74, "a*": 2, "b*": 2, "C*": 3}, "sunlight_absorbed_by_an_opaque_piece_percent": 46, "daylight_through_a_10_nm_film_percent": 29, "width_of_hyperbolic_range_eV": 0.0, "absorption_of_a_small_sphere_in_water_um2_per_um3": {"400 to 700 nm": 15, "700 to 1350 nm": 5.5}, "mean_interband_ε2_from_800_to_2500_nm": 33}, "ground_state": {"method": "r²SCAN", "program": "dft", "energy_above_hull_meV_per_atom": 12, "magnetic_order": "none"}, "notes_on_the_results": {"notes": ["The free electrons' plasma energy is 3.61 eV (3.3 across c and 4.2 along c). The plasmon is given for light polarised along c, where the crystal conducts best. That polarisation's ε₁ first rises through zero at 1.96 eV, but with an ε₂ of 11 that is too damped to count as a plasmon. The lowest zero that is sharp, or has little loss, is the plasmon at 13.81 eV.", "Up to 8 eV, the mean ε₂ of the transitions between bands has a local peak of 9.0 at 6.8 eV. For light polarised along c, the ε₂ of the transitions between bands is already over 1 at 0.3 eV, the lowest energy that is looked at, so no onset is given. A clear window, in which it stays under 1 just above the plasmon, is looked for only where the plasmon lies under 5 eV.", "At 633 nm, depending on the polarisation, it reflects 50% across c and 43% along c, a contrast of 7 points.", "The absorption of a small sphere of it in water has no strong, clear peak between 0.5 and 5 eV, but rises to 43 μm² per μm³ by 5 eV. The sphere's plasmon needs ε₁ near −3.5 and a small ε₂.", "From 0.61 eV to 1.95 eV, ε₁ is negative for one polarisation and positive for another, and that is the widest of several such stretches. But to count as hyperbolic it has to be larger in size than ε₂ in both, and no such range is 0.05 eV wide. Within that stretch it comes nearest at 0.84 eV, where ε is 11 + 29i across c and −54 + 68i along c."]}, "run_times": {"this_property": ["r²SCAN single point with independent-particle optics (10 atoms, 392 k-points, 155 bands, k·p interpolation between the k-points): 2.2 min on 4 vCPUs (AMD EPYC)."]}}